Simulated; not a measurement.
{"formula": "Cr2Fe3Rh4", "space_group": "C2/m", "property": "electric field gradients and quadrupole couplings", "method": {"name": "r²SCAN", "program": "dft", "known_error": "In our tests on 74 crystals, none a known magnet or with a U, 83 quadrupole couplings lay typically 10% from the measured ones, but small ones can be far off, and in four salts with nearly degenerate d orbitals Fe's Mössbauer splittings were mostly 1.6 to 3 times too large."}, "notes": ["The gradients are for atoms at rest. Vzz is the tensor's principal value of largest size. A coupling is the size of eQVzz/h, for the isotope's tabulated quadrupole moment Q (Stone, IAEA, INDC(NDS)-0833, 2021). A site's number counts its element's sites in the structure's order.", "The gradients are those of the magnetic state, whose order, uneven filling of the orbitals or slight distortion can give a site a gradient or an asymmetry that the structure's symmetry forbids. Where it makes a site's atoms differ, the largest is given. An NQR line leaves out the hyperfine field of that order, which would split it.", "The remaining notes are on the crystal's structure and ground state.", "r²SCAN puts the magnetic metals Cr, Fe and Co too low in energy beside many of their compounds, so one that has been made can seem unstable, most of all where that element is among its competing phases.", "r²SCAN can give a metal moments that are too large, or that the real one lacks, and can choose the wrong order."], "caution": "Some of these results are doubtful; see the notes after them.", "values": {"sites": {"Cr": {"Vzz_1e21_V_per_m2": 1.7, "asymmetry": 0.84, "Vzz_axis": "along b (towards a neighbouring Cr)", "isotope": "53Cr", "quadrupole_coupling_size_MHz": 6.17, "highest_NQR_line_MHz": 3.42}, "Fe1": {"Vzz_1e21_V_per_m2": 3.02, "asymmetry": 0.74}, "Fe2": {"Vzz_1e21_V_per_m2": -2.1, "asymmetry": 0.0}, "Rh1": {"Vzz_1e21_V_per_m2": -1.2, "asymmetry": 0.55}, "Rh2": {"Vzz_1e21_V_per_m2": 2.79, "asymmetry": 0.29}}}, "structure": {"cell": {"a": 8.563, "b": 2.731, "c": 11.08, "beta": 111.83}, "sites": [["Cr", "4i", 0.4435, 0, 0.7752], ["Fe", "2a", 0, 0, 0], ["Fe", "4i", 0.1124, 0, 0.4476], ["Rh", "4i", 0.2243, 0, 0.8906], ["Rh", "4i", 0.3311, 0, 0.3369]], "relaxed_in": "r²SCAN", "starting_structure": "a calculated one from the Alexandria database"}, "ground_state": {"method": "r²SCAN", "program": "dft", "energy_above_hull_meV_per_atom": 149, "magnetic_order": "ferrimagnetic"}, "notes_on_the_results": {"notes": ["By Löwdin's projections, Cr's d orbitals hold 4.95 electrons, and dxy + dx²−y² − (dxz + dyz)/2 − dz² is +0.02, with z along the axis of Vzz. These counts move charge from anions to cations, so they compare only between sites with like neighbours, and to about 0.03 electron. A positive imbalance makes Vzz more positive, but uneven p orbitals, which aren't counted, often outweigh it.", "At Fe1, Fe2, Rh1 and Rh2, a coarser mesh of k-points may change the gradient by up to a quarter, or by 0.04 × 10²¹ V/m² where it is small.", "Where the asymmetry is near 1, Vzz's sign and axis say little."]}, "run_times": {"this_property": ["r²SCAN single point with electric field gradients, 2 runs (9 atoms, spin-polarised): 93 s (1,728 k-points) and 5.0 min (3,456 k-points) on 16 vCPUs.", "r²SCAN single point (9 atoms, 756 k-points, spin-polarised): 1.7 min on 16 vCPUs (Intel Xeon).", "Together these used 2.2 vCPU-hours."]}}